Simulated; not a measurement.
{"formula": "HfSe2", "space_group": "P-3m1", "property": "barrier to an ion's migration", "of": {"ion": "Se", "charge": -2, "mechanism": "vacancy", "path": "the easiest"}, "method": {"name": "r²SCAN+rVV10 in a supercell, on paths from nudged elastic bands in the learned potential PET-MAD", "program": "The DFT code, with UPET 0.3.1 and ASE 3.30 for the paths", "known_error": "For doubly charged ions in crystals without moments we have compared only four barriers with measurements, which plain r²SCAN missed by 0.1 to 0.3 eV, three of them too low."}, "notes": ["The values leave out spin–orbit coupling.", "The remaining notes are on the crystal's structure and ground state.", "With spin–orbit coupling a gap in r²SCAN+rVV10 is usually too narrow, so it needn't be nearer the real one than the gap without."], "caution": "Some of these results are doubtful; see the notes after them.", "structure": {"cell": {"a": 3.752, "c": 6.207}, "sites": [["Hf", "1a", 0, 0, 0], ["Se", "2d", "1/3", "2/3", 0.2511]], "relaxed_in": "r²SCAN+rVV10", "starting_structure": "a calculated one from the Materials Project"}, "values": {"barrier_eV": null}, "ground_state": {"method": "r²SCAN+rVV10", "program": "dft", "energy_above_hull_meV_per_atom": 0, "magnetic_order": "none"}, "notes_on_the_results": {"notes": ["No barrier is given, since with the charge of Se as a simple ion, the saddle's supercell has no gap left, so either that isn't its charge or the supercell is too small.", "The search ran in the learned potential PET-MAD, in a supercell of 54 atoms that repeats every 11.3 Å, with the crystal's lattice held. The vacancy is made by removing Se²⁻, against a uniform background charge.", "Energies are counted from the vacancy's lowest form, and the potential's values, in the same supercell, are in brackets. Those come from structures that the potential relaxed and DFT didn't. The hop calculated in r²SCAN+rVV10 is one of 3.80 Å, with its saddle at 1.90 eV (1.63).", "The potential's own energies, on structures that it relaxed and DFT didn't, give 1.63 eV in this supercell. Taken as they stand, DFT's give a path in the ab plane at 1.90 eV. That figure fails a check, so it may be far off, and doesn't count as a value.", "In the supercell the potential has 1.63 eV for the saddle that limits its own easiest path, and on the same structures, with no atom moved, a second potential, PET-OMat, has 1.60 eV.", "The remaining notes are on the crystal's structure and ground state.", "At its size, the gap in r²SCAN+rVV10 is typically 20 to 40% too narrow, by our tests, and can be under half the real one."]}, "run_times": {"this_property": ["The learned potential PET-MAD, relaxations and nudged elastic bands for a vacancy's hops (53 atoms, at least 4 paths, minima and saddles relaxed again with 323 atoms): 3.8 min on 16 vCPUs (Intel Xeon).", "The learned potential PET-MAD, finite-difference Hessian to precondition DFT's steps, 2 runs (53 atoms): 36 to 39 s each on 4 vCPUs (AMD EPYC).", "r²SCAN+rVV10 single point, 4 runs (53 atoms, 9 k-points, charged cell): 19 to 23 s each on 16 vCPUs (AMD EPYC), summing to 81 s.", "Together these used 87 vCPU-minutes."]}}